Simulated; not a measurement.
{"formula": "Ag5ZnAl6", "space_group": "C2/m", "property": "relaxed structure and formation energy", "method": {"name": "r²SCAN", "program": "dft", "known_error": "On alloys and other crystals with few anions or none in our tests, it missed measured formation enthalpies by 0.05 eV per atom and volumes by 1.5% on average. Its competing phases and elements may have used any of our builds. Put on one zero, their energies agreed within 0.13 meV per atom in nine of ten, but about one magnetic run in fifty ended in another state."}, "notes": ["A learned potential took the relaxation's first steps, and DFT finished it. No distortion of lower symmetry was looked for, except any that an order of spins or orbitals brings, so the crystal may be unstable against one.", "The hull is built from a list of measured and predicted phases of these elements, in the same method. Most of those were relaxed by a learned potential and then loosely by DFT, which in a few left the potential's cell as it was.", "In our tests the cohesive energies of 22 transition metals missed by 0.4 eV per atom on average, and a compound carries its elements' errors in proportion.", "The states at the Fermi level are averaged over about 0.1 eV.", "A label such as Ag1 counts that element's sites, in the structure's order.", "The formation energy is relative to fcc Ag, hcp Zn and fcc Al.", "Our list of phases has no other structure of this formula, so none was compared."], "values": {"formation_energy_eV_per_atom": -0.005, "energy_above_hull_meV_per_atom": 33, "cohesive_energy_eV_per_atom": 3.12, "band_gap_eV": 0.0, "states_at_fermi_level_per_eV_per_atom": 0.32, "unenhanced_sommerfeld_coefficient_mJ_per_K2_per_mol_of_atoms": 0.75, "density_g_per_cm3": 6.52, "volume_Å3_per_atom": 16.27, "magnetic_order": "none", "dimensions_of_bonding": 3, "is_polar": false, "nearest_neighbours_Å": {"Zn–Al": 2.74, "Ag–Al": 2.75}, "neighbours": {"Ag1": "6 Al (2 at 2.77 and 4 at 2.79 Å) and 6 Ag (4 at 2.91 and 2 at 2.94 Å) [cuboctahedron]", "Ag2": "6 Al (2 at 2.76 and 4 at 2.79 Å) and 6 Ag at 2.90 to 2.96 Å [cuboctahedron]", "Ag3": "6 Al (2 at 2.75 and 4 at 2.78 Å), 3 Zn (2 at 2.91 and 1 at 2.95 Å) and 3 Ag (2 at 2.92 and 1 at 2.93 Å) [cuboctahedron]", "Zn": "6 Al (2 at 2.74 and 4 at 2.77 Å) and 6 Ag (4 at 2.91 and 2 at 2.95 Å) [cuboctahedron]", "Al1": "1 Zn at 2.74 Å, 5 Ag (1 at 2.77, 2 at 2.78 and 2 at 2.79 Å) and 6 Al (2 at 2.89, 2 at 2.92 and 2 at 2.95 Å) [cuboctahedron]", "Al2": "5 Ag at 2.75 to 2.79 Å, 1 Zn at 2.77 Å and 6 Al at 2.89 to 2.95 Å [cuboctahedron]"}, "lowest_mixture_of_other_formulas": [{"formula": "AgAl", "space_group": "Pmmn", "share_of_atoms": 0.75, "formation_energy_eV_per_atom": -0.043, "structure_is_from": "Alexandria"}, {"formula": "AgZn2", "space_group": "Fd-3m", "share_of_atoms": 0.125, "formation_energy_eV_per_atom": -0.048, "structure_is_by_analogy": true}, {"formula": "Al", "share_of_atoms": 0.125}], "energy_above_that_mixture_meV_per_atom": 33}, "structure": {"cell": {"a": 5.022, "b": 8.83, "c": 8.948, "beta": 100.26}, "sites": [["Ag", "2a", 0, 0, 0], ["Ag", "4g", 0, 0.3325, 0], ["Ag", "4h", 0, 0.166, 0.5], ["Zn", "2d", 0, 0.5, 0.5], ["Al", "4i", 0.2534, 0, 0.749], ["Al", "8j", 0.2495, 0.3343, 0.7488]], "relaxed_in": "r²SCAN", "before_relaxation": {"source": "a calculated one from the Alexandria database", "space_group": "C2/m", "cell": {"a": 5.318, "b": 8.653, "c": 9.032, "beta": 102.56}, "sites": [["Ag", "2a", 0, 0, 0], ["Ag", "4g", 0, 0.3326, 0], ["Ag", "4h", 0, 0.1687, 0.5], ["Zn", "2d", 0, 0.5, 0.5], ["Al", "4i", 0.246, 0, 0.7492], ["Al", "8j", 0.2467, 0.3354, 0.7489]]}}, "notes_on_the_results": {"notes": ["No lower state came from starting with parallel spins."]}, "run_times": {"relaxation_and_ground_state": ["The learned potential PET-MAD, first guess at the structure, which DFT may not use (12 atoms): 10 s on 4 vCPUs (AMD EPYC).", "r²SCAN single point, 2 runs (12 atoms): 8 s (168 k-points, light settings) and 12 s (48 k-points, spin-polarised) on 4 vCPUs (AMD EPYC).", "r²SCAN single point, 3 runs (12 atoms): from 9 s to 9 s (both of those: 168 k-points, spin-polarised, light settings) on 16 vCPUs (AMD EPYC), summing to 27 s.", "r²SCAN relaxation, 2 runs (12 atoms, 6 steps): 12 s (245 k-points) and 24 s (480 k-points) on 16 vCPUs (AMD EPYC).", "r²SCAN single point with band energies (12 atoms, 320 k-points, bands at 358 k-points): 12 s on 16 vCPUs (AMD EPYC).", "Together these used 22 vCPU-minutes."]}}